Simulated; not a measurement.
{"formula": "LaPd2Au", "space_group": "P4/mmm", "property": "Bader charges", "method": {"name": "r²SCAN, with Bader's analysis of the density", "program": "our DFT code", "known_error": "In our tests on over 100 crystals, our DFT code's and VASP's mean charges of an element differed by 0.01 e in the median, and by about 0.3 e at most, in perchlorates, where our DFT code's match a calculation with all the electrons."}, "notes": ["A Bader charge is not an oxidation state: in a salt it's usually smaller, and in an alloy it also counts how the atoms share the space.", "Our own script averages the atoms' charges, and gives any maximum of the density on a bond between two like atoms of a non-metal or metalloid to those atoms.", "Electrons between the atoms, as in an electride, count as an atom's unless the density has a maximum there.", "The values leave out spin–orbit coupling."], "structure": {"cell": {"a": 4.349, "c": 4.133}, "sites": [["La", "1a", 0, 0, 0], ["Pd", "2e", 0, 0.5, 0.5], ["Au", "1c", 0.5, 0.5, 0]], "relaxed_in": "r²SCAN", "starting_structure": "a calculated one from the Alexandria database"}, "values": {"mean_charges_e": {"La": 1.55, "Pd": -0.43, "Au": -0.7}, "mean_basin_volumes_Å3": {"La": 18.4, "Pd": 19.0, "Au": 21.9}}, "ground_state": {"method": "r²SCAN", "program": "our DFT code", "energy_above_hull_meV_per_atom": 76, "magnetic_order": "none"}, "notes_on_the_results": {"notes": ["The remaining notes are on the crystal's structure and ground state.", "Another structure of this formula, one from Alexandria in space group Pmma, lies 54 meV per atom below the crystal."]}, "run_times": {"this_property": ["Our DFT code, r²SCAN single point with Bader charges (4 atoms, 2,662 k-points): 12 s on 4 vCPUs (AMD EPYC)."]}}